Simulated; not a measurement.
{"series": "C on Mg's site in MgO, at each charge, as a scatterer of heat", "what_changes": "the charge", "about": "These values are gathered from the members' own records, and the series may have further members that aren't given here. A pair of members is compared in the methods that have both. The methods disagree on it if two put it in opposite orders, each by more than any stated margin, and it's otherwise too close to tell if one is within that margin. Signs are counted likewise. A percentage is null where the mean size is within the margin. Agreement between methods doesn't show that they're right.", "quantities": [{"quantity": "the thermal resistivity that 1e20 defects per cm³ add at 300 K, in m K/kW", "methods_and_checks": ["Each value is from VASP's force constants in that method, our T-matrix for one defect, and phono3py's Boltzmann equation, with our own sum over the three lowest branches. HSE06 and PBEsol take part of their force constants from r²SCAN, so the three aren't independent. Scattering by free carriers is left out, and for dopants that give them the measured added resistivity is typically four times r²SCAN's. For other impurities r²SCAN's is typically off by a factor of 1.6, either way. Both missed our pass mark of 1.5. Defects nearly always lower the conductivity, so the tally of signs says little here."], "members": [{"member": "a charge of +2", "note": "In r²SCAN the guest has moved 0.9 Å off the site of the Mg that it replaces, so it isn't a plain substitution.", "r²SCAN": 10.5, "HSE06": 10.6, "PBEsol": 11.3}, {"member": "a charge of −2", "note": "In r²SCAN the guest has moved 1.5 Å off the site of the Mg that it replaces, so it isn't a plain substitution, and is more like an interstitial beside a vacancy.", "r²SCAN": 14.8, "HSE06": 14.1, "PBEsol": 15.9}], "agreement": {"all methods": {"on_each_member's_sign": {"agree": 2, "disagree": 0}, "on_each_pair's_order": {"agree": 1, "disagree": 0}}, "HSE06 against r²SCAN": {"on_each_member's_sign": {"agree": 2, "disagree": 0}, "on_each_pair's_order": {"agree": 1, "disagree": 0}, "mean_difference": -0.3, "mean_absolute_difference_as_percent_of_the_mean_size": 3.2, "mean_absolute_difference_in_changes_between_members_as_percent_of_their_mean_size": 18.6}, "PBEsol against r²SCAN": {"on_each_member's_sign": {"agree": 2, "disagree": 0}, "on_each_pair's_order": {"agree": 1, "disagree": 0}, "mean_difference": 0.95, "mean_absolute_difference_as_percent_of_the_mean_size": 7.5, "mean_absolute_difference_in_changes_between_members_as_percent_of_their_mean_size": 7.0}}}, {"quantity": "the fall in the conductivity, as a mean over directions, at 300 K with 1e20 defects per cm³, in per cent", "methods_and_checks": ["Each value is from VASP's force constants in that method, our T-matrix for one defect, and phono3py's Boltzmann equation, with our own sum over the three lowest branches. HSE06 and PBEsol take part of their force constants from r²SCAN, so the three aren't independent. Scattering by free carriers is left out, and for dopants that give them the measured added resistivity is typically four times r²SCAN's. For other impurities r²SCAN's is typically off by a factor of 1.6, either way. Both missed our pass mark of 1.5. Defects nearly always lower the conductivity, so the tally of signs says little here."], "members": [{"member": "a charge of +2", "note": "In r²SCAN the guest has moved 0.9 Å off the site of the Mg that it replaces, so it isn't a plain substitution.", "r²SCAN": 34.6, "HSE06": 35.1, "PBEsol": 36.4}, {"member": "a charge of −2", "note": "In r²SCAN the guest has moved 1.5 Å off the site of the Mg that it replaces, so it isn't a plain substitution, and is more like an interstitial beside a vacancy.", "r²SCAN": 42.7, "HSE06": 42.0, "PBEsol": 44.5}], "agreement": {"margin": 1.0, "all methods": {"on_each_member's_sign": {"agree": 2, "disagree": 0}, "on_each_pair's_order": {"agree": 1, "disagree": 0}}, "HSE06 against r²SCAN": {"on_each_member's_sign": {"agree": 2, "disagree": 0}, "on_each_pair's_order": {"agree": 1, "disagree": 0}, "mean_difference": -0.1, "mean_absolute_difference_as_percent_of_the_mean_size": 1.6, "mean_absolute_difference_in_changes_between_members_as_percent_of_their_mean_size": 14.8}, "PBEsol against r²SCAN": {"on_each_member's_sign": {"agree": 2, "disagree": 0}, "on_each_pair's_order": {"agree": 1, "disagree": 0}, "mean_difference": 1.8, "mean_absolute_difference_as_percent_of_the_mean_size": 4.7, "mean_absolute_difference_in_changes_between_members_as_percent_of_their_mean_size": 0.0}}}, {"quantity": "the guest's mean stiffness against being moved alone, as a change in per cent from that of the atom that it replaces", "methods_and_checks": ["Each value is from VASP's force constants in that method, our T-matrix for one defect, and phono3py's Boltzmann equation, with our own sum over the three lowest branches. HSE06 and PBEsol take part of their force constants from r²SCAN, so the three aren't independent. Scattering by free carriers is left out, and for dopants that give them the measured added resistivity is typically four times r²SCAN's. For other impurities r²SCAN's is typically off by a factor of 1.6, either way. Both missed our pass mark of 1.5."], "members": [{"member": "a charge of +2", "note": "In r²SCAN the guest has moved 0.9 Å off the site of the Mg that it replaces, so it isn't a plain substitution.", "r²SCAN": 324.0, "HSE06": 360.0, "PBEsol": 328.0}, {"member": "a charge of −2", "note": "In r²SCAN the guest has moved 1.5 Å off the site of the Mg that it replaces, so it isn't a plain substitution, and is more like an interstitial beside a vacancy.", "r²SCAN": 52.0, "HSE06": 65.0, "PBEsol": 51.0}], "agreement": {"margin": 2.0, "all methods": {"on_each_member's_sign": {"agree": 2, "disagree": 0}, "on_each_pair's_order": {"agree": 1, "disagree": 0}}, "HSE06 against r²SCAN": {"on_each_member's_sign": {"agree": 2, "disagree": 0}, "on_each_pair's_order": {"agree": 1, "disagree": 0}, "mean_difference": 24.5, "mean_absolute_difference_as_percent_of_the_mean_size": 13.0, "mean_absolute_difference_in_changes_between_members_as_percent_of_their_mean_size": 8.5}, "PBEsol against r²SCAN": {"on_each_member's_sign": {"agree": 2, "disagree": 0}, "on_each_pair's_order": {"agree": 1, "disagree": 0}, "mean_difference": 1.5, "mean_absolute_difference_as_percent_of_the_mean_size": 1.3, "mean_absolute_difference_in_changes_between_members_as_percent_of_their_mean_size": 1.8}}}]}